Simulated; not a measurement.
{"molecule": "WOCl4(SMe2)", "what": "The cross section and rate for the ionisation of tetrachloro(dimethyl sulfide)oxotungsten by electrons, with its polarisability, in the gas", "formula": "C2H6Cl4OSW", "ligands": {"SMe2": "dimethyl sulfide"}, "about": "Each species is calculated as one molecule in vacuum, in its lowest form found. Molecules are chosen to fill series, and some have never been made.", "series": ["The ions of WOCl4L (L neutral), in the gas"], "method": {"structure": "The lowest form found of the neutral, a singlet, from starts that the learned potential OrbMol-v2 proposed. It was relaxed in ωB97X-D3(BJ), in PySCF.", "cross_section": "The binary-encounter-Bethe (BEB) model of Kim and Rudd (Phys. Rev. A 50, 3954), a formula with no fitted constant, on the binding and kinetic energies of Hartree–Fock orbitals from PySCF 2.15.1. Those are in def2-TZVP. The level with the largest share (96%) of the orbital that ωB97X-D3(BJ)'s ion lacks is moved to ωB97M-V's vertical ionisation energy, as is any that lies above that, and the others keep Hartree–Fock's energies, which are often too deep. The rates depend strongly on those levels, so they're rougher than the peak. It's the total over all the ions that a collision gives, but leaves out excitation followed by autoionisation. Orbitals of like energies are listed together. Atoms beyond Ne have that basis uncontracted, and SBKJC core potentials, after Huo and Kim (Chem. Phys. Lett. 319, 576). Ionisation from those cores is left out.", "on_G₀W₀'s_levels": "The same sum, on ωB97X-D3(BJ)'s orbitals in that basis, with their binding energies from PySCF's G₀W₀ (density-fitted, by analytic continuation), and with no level moved. Each estimates a band of the photoelectron spectrum, without spin–orbit coupling, though beyond about 20 eV a real band often breaks up into satellites. Levels that DFT puts deeper than 40 eV only keep DFT's energies, and are marked so. A level's make-up is Löwdin's, in the free atoms' orbitals.", "dipole_and_polarisability": "ωB97M-V without its VV10 term, in PySCF, with all electrons in x2c-TZVPPall and diffuse functions. The polarisability is the electronic part alone, from the dipole in small static fields."}, "checks_against_measurements": ["On 1 measured peak cross section of a transition metal's compound, BEB on Hartree–Fock's levels is off by 0.30 Å² (2.0%), but that is too few to judge. BEB on G₀W₀'s levels is off by 9.7%.", "The rates, and the cross sections away from the peak, aren't checked.", "On 23 measured first photoelectron bands of transition metals' compounds (mostly closed shells), G₀W₀ is off by a mean of 0.25 eV (2.6%) and at most 0.7 eV, which passes the limit of 5% that was set beforehand. Their deeper levels aren't checked.", "On 16 measured polarisabilities (of hydrides, halides, three metallocenes and OsO4), ωB97M-V is off by a mean of 0.31 Å³ (3.6%), which passes the limit of 6% that was set beforehand, as do its trends. It had no case like this one, so this counts as unchecked."], "vertical_ionisation_energy_eV": {"ωB97M-V": 9.73, "PBE0-D3(BJ)": 9.51, "r²SCAN-D4": 9.34, "B2GP-PLYP-D3(BJ)": 9.61}, "Hartree–Fock_orbitals_[binding_eV,kinetic_eV,electrons]": [[10.8, 24.6, 2, "moved to the ionisation energy"], [11.7, 26.3, 2], [12.4, 27.0, 4], [12.5, 25.2, 2], [12.7, 29.0, 4], [13.0, 26.3, 2], [14.1, 26.8, 4], [14.4, 26.2, 2], [14.7, 27.9, 2], [15.2, 22.1, 2], [16.2, 28.6, 4], [16.3, 32.8, 4], [16.6, 44.0, 2], [16.9, 32.8, 2], [17.2, 45.2, 2], [17.4, 25.5, 2], [18.0, 34.9, 2], [23.2, 25.4, 2], [26.8, 34.1, 2], [29.6, 15.9, 6], [30.1, 19.1, 2], [30.6, 17.1, 2], [35.4, 82.4, 2], [59.1, 50.3, 6], [99.6, 37.0, 2], [307.0, 435.9, 4], [561.8, 794.7, 2]], "BEB_cross_section_Å²": {"10 eV": 0.0426, "12 eV": 0.405, "15 eV": 2.52, "20 eV": 8.22, "30 eV": 16.6, "50 eV": 23.8, "70 eV": 25.4, "100 eV": 24.8, "200 eV": 19.6, "500 eV": 11.5, "1000 eV": 6.96}, "its_peak": {"eV": 75, "Å²": 25.4}, "BEB_rate_coefficient_for_Maxwellian_electrons_m³_per_s": {"kT = 2 eV": {"value": 3.9e-16, "with_the_methods'_highest_and_lowest_ionisation_energies": [3.9e-16, 4.4e-16]}, "kT = 3 eV": {"value": 3.8e-15, "with_the_methods'_highest_and_lowest_ionisation_energies": [3.8e-15, 4e-15]}, "kT = 5 eV": {"value": 2.8e-14, "with_the_methods'_highest_and_lowest_ionisation_energies": [2.8e-14, 2.9e-14]}, "kT = 10 eV": {"value": 1.6e-13, "with_the_methods'_highest_and_lowest_ionisation_energies": [1.6e-13, 1.7e-13]}}, "on_G₀W₀'s_levels": {"G₀W₀_levels_[binding_eV,kinetic_eV,electrons,make-up]": [[10.0, 25.6, 2, "72% S 3p"], [10.7, 26.6, 2, "100% Cl 3p"], [11.4, 25.7, 4, "96% Cl 3p"], [11.5, 28.5, 4, "82% Cl 3p"], [11.6, 32.7, 2, "81% Cl 3p"], [11.9, 26.3, 2, "62% Cl 3p"], [12.8, 28.3, 4, "66% Cl 3p"], [13.1, 27.7, 2, "74% Cl 3p"], [13.7, 28.8, 2, "45% C 2p"], [13.9, 24.1, 2, "59% Cl 3p, 25% W 5d"], [14.5, 30.0, 2, "59% Cl 3p, 29% W 5d"], [14.5, 38.3, 2, "38% Cl 3p, 28% O 2p"], [14.7, 43.8, 2, "44% O 2p, 31% W 5d"], [14.9, 30.8, 2, "42% C 2p, 25% H 1s"], [14.9, 35.0, 2, "34% C 2p, 20% O 2p"], [15.0, 42.2, 2, "34% Cl 3p, 25% O 2p"], [15.3, 32.8, 2, "28% C 2p"], [16.2, 25.5, 4, "46% C 2p, 22% H 1s"], [20.5, 26.5, 2, "29% S 3s, 24% H 1s"], [23.6, 35.0, 2, "52% C 2s, 34% H 1s"], [24.7, 16.0, 6, "93% Cl 3s"], [25.3, 17.5, 2, "56% Cl 3s"], [25.9, 18.8, 2, "27% S 3s, 24% Cl 3s"], [29.2, 83.6, 2, "79% O 2s"], [52.8, 50.2, 6, "97% W 5p", "DFT's"], [88.7, 37.4, 2, "97% W 5s", "DFT's"], [280.9, 435.5, 4, "99% C 1s", "DFT's"], [525.0, 793.9, 2, "100% O 1s", "DFT's"]], "BEB_cross_section_Å²": {"10 eV": 0.000429, "12 eV": 0.742, "15 eV": 4.1, "20 eV": 11.3, "30 eV": 20.9, "50 eV": 28.5, "70 eV": 29.9, "100 eV": 28.8, "200 eV": 22.5, "500 eV": 13.0, "1000 eV": 7.83}, "its_peak": {"eV": 71, "Å²": 29.9}, "BEB_rate_coefficient_for_Maxwellian_electrons_m³_per_s": {"kT = 2 eV": 6e-16, "kT = 3 eV": 5.5e-15, "kT = 5 eV": 3.9e-14, "kT = 10 eV": 2.1e-13}, "agreement": "Its first level, at 10.00 eV, is 3% above ωB97M-V's vertical ionisation energy without its spin–orbit shift. Its peak is 17% above that on Hartree–Fock's levels, and its rate at kT = 3 eV is 47% above theirs."}, "in_ωB97M-V": {"dipole_moment_D": 4.51, "mean_polarisability_Å³": 22.5}, "atoms_in_ωB97X-D3(BJ)_Å": "W 0.000 0.000 0.000; O 1.601 0.463 -0.072; Cl 0.092 -1.450 1.772; Cl -0.785 1.269 -1.766; Cl 0.096 -1.814 -1.415; Cl -0.774 1.622 1.439; C -3.160 -1.326 -1.544; S -2.699 -0.764 0.096; C -3.685 0.732 0.180; H -2.820 -0.612 -2.306; H -4.252 -1.445 -1.583; H -2.682 -2.298 -1.710; H -3.563 1.156 1.184; H -4.739 0.471 0.020; H -3.347 1.460 -0.571", "run_times": ["ωB97X-D3(BJ) relaxations of a neutral species, with its vibrations, and its single points in four functionals and with spin–orbit coupling, and its ions at that structure, its Hartree–Fock orbitals and its dipole in small fields, in PySCF (15 atoms): 1,407 s on 16 vCPUs (AMD EPYC).", "ωB97X-D3(BJ) single points of a neutral and its cation, with the neutral's Hartree–Fock orbitals and G0W0 levels, in PySCF (15 atoms): 466 s on 16 vCPUs (AMD EPYC)."]}